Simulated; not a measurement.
{"formula": "CeCoIn5", "space_group": "P4/mmm", "property": "surface energy and work function", "of": {"face": "(1 0 0)", "termination": "half a plane of In, with CeCoIn2 at 2.32 Å beneath it as cut"}, "method": {"name": "r²SCAN on a slab", "program": "dft", "known_error": "In our r²SCAN tests on four faces of Fe and Ni, work functions were 0.25 to 1.0 eV too low, and Fe's mean surface energy matched measurement; other magnets' are untested."}, "notes": ["The slab was started in the crystal's magnetic order, and no other was tried at the face.", "Its f electrons can settle in other orbitals than the crystal's, which isn't checked directly. In our tests that moved a metal's surface energy by about 0.1 J/m², and made an oxide's far too high.", "The surface stress is rough: in our test on one face of a metal, it went from 0.8 to 1.9 N/m with the mesh and the thickness.", "The moments are sizes, for each element's outermost atoms, however deep those lie. Each is within a sphere whose radius is about 0.4 of its atom's shortest bond, so a change in that bond at the face changes the value by that alone.", "The cut leaves half of one plane on each side, and a face that ends in a whole plane can have very different values.", "The cut breaks 25.9 In–In (2.86 to 3.28 Å), 11.5 Ce–In (3.28 Å) and 5.8 Co–In (2.72 Å) bonds per nm², for the two new faces together.", "The slab is bare and stoichiometric. A learned potential (PET-OMat) chose its cut and starting positions, from which r²SCAN relaxed it. A reconstruction may have been missed, and no other thickness was tried.", "The remaining notes are on the crystal's structure and ground state.", "r²SCAN leaves the 4f electron of trivalent Ce at the Fermi level, which can make an insulator a metal. A partly filled 4f shell has several states in r²SCAN, and a calculation can end in one that is up to 0.1 eV per atom above the lowest.", "r²SCAN can give a metal moments that are too large, or that the real one lacks, and can choose the wrong order."], "caution": "Some of these results are doubtful; see the notes after them.", "structure": {"cell": {"a": 4.635, "c": 7.492}, "sites": [["Ce", "1a", 0, 0, 0], ["Co", "1b", 0, 0, 0.5], ["In", "1c", 0.5, 0.5, 0], ["In", "4i", 0, 0.5, 0.3089]], "relaxed_in": "r²SCAN", "starting_structure": "a measured one from the Crystallography Open Database", "slab": {"atoms": 42, "thickness_A": 13.9, "surface_cell": {"a": 7.49, "b": 9.27, "gamma": 90.0}}}, "values": {"surface_energy_J_per_m2": 1.02, "work_function_eV": 4.05, "tensile_surface_stress_averaged_over_directions_N_per_m": 0.8, "outer_atoms_move_out_from_slab_middle_A": {"In": {"least": -0.21, "greatest": 0.14}}, "moment_within_spheres_of_topmost_atoms_μB": {"Ce": 1.07, "Co": 1.26}, "their_moment_within_spheres_in_the_crystal_μB": {"Ce": 0.98, "Co": 1.06}}, "ground_state": {"method": "r²SCAN", "program": "dft", "energy_above_hull_meV_per_atom": 0, "magnetic_order": "antiferromagnetic"}, "notes_on_the_results": {"notes": ["Those differ slightly, which adds to the error of any difference between the runs, and can by itself fail a check.", "Another cut of this face gives 0.95 J/m², as the mean of its two sides."]}, "run_times": {"this_property": ["The learned potential PET-OMat, first guess at the structure, which DFT may not use (14 atoms): 13 s on 4 vCPUs (AMD EPYC).", "The learned potential PET-OMat, screening and relaxations of candidate slabs, 4 runs (at most 96 atoms): from 34 s (1 face) to 5.5 min (13 faces) on 16 vCPUs (AMD EPYC), summing to 7.9 min.", "r²SCAN relaxation in a fixed cell, with its SCF unconverged (42 atoms, 24 k-points, spin-polarised, cell with vacuum): 95 s on one H100 GPU.", "r²SCAN relaxation in a fixed cell, with its SCF unconverged (28 atoms, 36 k-points, spin-polarised, cell with vacuum): 6.8 min on 16 vCPUs (AMD EPYC).", "r²SCAN relaxation in a fixed cell, 2 runs (spin-polarised, cell with vacuum): 5.4 min (28 atoms, 36 k-points, 5 steps) and 12 min (42 atoms, 24 k-points, 4 steps) on one H100 GPU.", "r²SCAN relaxation in a fixed cell (28 atoms, 36 k-points, spin-polarised, cell with vacuum, 6 steps): 2.5 h on 4 vCPUs (Intel Xeon Platinum 8488C).", "r²SCAN relaxation in a fixed cell (42 atoms, 20 k-points, spin-polarised, cell with vacuum, 4 steps): 69 min on 16 vCPUs (Intel Xeon Platinum 8488C).", "r²SCAN single point, with its SCF unconverged, 2 runs (spin-polarised, cell with vacuum): 9.5 min (28 atoms, 81 k-points) and 62 min (42 atoms, 54 k-points) on 16 vCPUs (AMD EPYC).", "r²SCAN single point, 2 runs (spin-polarised, cell with vacuum): 29 min (28 atoms, 81 k-points) and 1.7 h (42 atoms, 54 k-points) on 32 vCPUs (Intel Xeon).", "r²SCAN single point (28 atoms, 81 k-points, spin-polarised, cell with vacuum): 18 min on 16 vCPUs (Intel Xeon).", "r²SCAN single point (42 atoms, 48 k-points, spin-polarised, cell with vacuum): 2.0 min on one H100 GPU.", "r²SCAN single point, 3 runs (14 atoms, spin-polarised): from 66 s (9×9×9 k-mesh) to 3.3 min (672 k-points) on 4 vCPUs, summing to 6.7 min.", "r²SCAN single point (42 atoms, 48 k-points, spin-polarised, cell with vacuum): 4.7 min on 16 vCPUs (AMD EPYC).", "r²SCAN relaxation in a fixed cell (42 atoms, 20 k-points, spin-polarised, cell with vacuum, 6 steps): 12 s on one H100 GPU.", "Together these used 129 vCPU-hours and 21 min of an H100.", "These runs were for 5 cuts of its faces together."]}}